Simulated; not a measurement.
{"formula": "Tl4USe5", "space_group": "I4/m", "property": "electric field gradients and quadrupole couplings", "method": {"name": "r²SCAN+rVV10", "program": "dft", "known_error": "In our tests on 74 crystals, 83 quadrupole couplings of various elements lay typically 10% from the measured ones, and within 25% four times in five, though small ones can be far off."}, "notes": ["The gradients are for atoms at rest. Vzz is the tensor's principal value of largest size. A site's number counts its element's sites in the structure's order.", "Spin–orbit coupling is left out, which can move the gradients at and beside Tl and U. In our tests it moved some heavy elements' by next to nothing, and Bi's in Bi₂Se₃ by over half.", "We haven't compared a gradient at Tl with measurement, so the known error doesn't cover it.", "The remaining notes are on the crystal's structure and ground state.", "Without spin–orbit coupling, a narrow gap in r²SCAN+rVV10 of a compound of Sb, Te, Hg or Tl can be too wide as well as too narrow.", "With spin–orbit coupling a gap in r²SCAN+rVV10 is usually too narrow, so it needn't be nearer the real one than the gap without."], "caution": "Some of these results are doubtful; see the notes after them.", "structure": {"cell": {"a": 9.928, "c": 5.963}, "sites": [["Tl", "8h", 0.1801, 0.4208, 0], ["U", "2a", 0, 0, 0], ["Se", "2b", 0, 0, 0.5], ["Se", "8h", 0.1121, 0.7596, 0]], "relaxed_in": "r²SCAN+rVV10", "starting_structure": "a calculated one from the Open Quantum Materials Database"}, "values": {"sites": {"Tl": {"Vzz_1e21_V_per_m2": -6.45, "asymmetry": 0.6}, "U": {"Vzz_1e21_V_per_m2": null}, "Se1": {"Vzz_1e21_V_per_m2": 0.59, "asymmetry": 0.0, "Vzz_axis": "along c (towards a neighbouring U)"}, "Se2": {"Vzz_1e21_V_per_m2": 4.77, "asymmetry": 0.81, "Vzz_axis": "along c"}}}, "ground_state": {"method": "r²SCAN+rVV10", "program": "dft", "energy_above_hull_meV_per_atom": 53, "magnetic_order": "none"}, "notes_on_the_results": {"notes": ["In 10²¹ V/m², Vzz comes out as +42.0 (asymmetry 0.00) at U. That isn't given as a value, since the f shell may be partly filled, and this calculation can't be relied on for which of its orbitals are filled.", "By Löwdin's projections, Se1's p orbital along the axis of Vzz holds 1.46 electrons, and the two across it 1.50 each on average; Se2's p orbital along the axis of Vzz holds 1.43 electrons, and the two across it 1.45 each on average. These counts move charge from anions to cations, so they compare only between sites with like neighbours, and to about 0.03 electron. In our tests an imbalance of under 0.2 electron followed the gradient poorly.", "Where the asymmetry is near 1, Vzz's sign and axis say little.", "The remaining notes are on the crystal's structure and ground state.", "The crystal's relaxation began in space group I4 with 10 atoms in the primitive cell, and ended within 0.03 Å of the higher symmetry of space group I4/m."]}, "run_times": {"this_property": ["r²SCAN+rVV10 single point with electric field gradients (10 atoms, 160 k-points): 57 s on 4 vCPUs (AMD EPYC).", "r²SCAN+rVV10 single point (10 atoms, 160 k-points): 57 s on 4 vCPUs (AMD EPYC).", "Together these used 7.6 vCPU-minutes."]}}